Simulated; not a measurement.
{"material": "Cr(110) on Y₂O₃(110) (bixbyite structure)", "family": "metal films on oxides and halides", "design": {"metal": "Cr(110)", "substrate": "Y2O3(110)"}, "interface": "Cr(110) on Y₂O₃(110) (bixbyite structure)", "metal_structure": "bcc", "model": "A clean film on a clean face, at 0 K. It is strained to a common cell with at least six of its atoms to a layer, and never to a smaller one or a multiple of that, even where the two lattices match, so it usually meets the face at many different sites. The work of adhesion is the work to part them, or twice the metal's surface energy if that is less. The contact angle follows from it by the Young–Dupré equation.", "method": "r²SCAN+rVV10 with PAW at 450 eV, in our DFT code. The learned potential PET-MAD searched for the face's reconstruction and the film's placing, and DFT relaxed the lowest that it found, with the ceramic's lower half held and the film's outer layers rigid. There is no dipole correction. Each material's crystal and surface energy, and an insulator's band edges, were calculated once beforehand, and aren't among this design's timed runs.", "check_against_measurements": {"summary": "The work of adhesion was compared with published wetting, mostly read at second hand (Harding 1970, Ogino 1973, Li 1992, Gladkikh 2015, and others). Nearly all is of liquid drops, whose works were divided by 0.78, the median ratio of the liquids' measured tensions to the calculated surface energies. On 46 pairs, changes were 0.73 J/m² off, against 0.84 for predicting none, but changes of substrate alone were no better than predicting none, and Fe, Co and Ni on silica came out about 1 J/m² too low. So the least change is supported only for a change of metal. A single contact angle, fitted to all pairs, does better, at 0.60. Pairs that reacted in the laboratory were left out, though some are allowed here, such as Ti on MgO. The angle was not scored, and the height and the barrier are unchecked. Three pairs that were found later, on Y₂O₃ and BaTiO₃, were missed by 0.4 to 0.6 J/m², and leave those figures nearly as they are. Only 16 of the listed crystals were compared, so the rest are unchecked, as are films of Sb, Bi and compounds.", "properties": {"work of adhesion": {"bar": "missed, with an error in a change of 0.73 J/m² where at most 0.45 was allowed, and 73% of signs right where 80% were needed", "least_change_taken_as_resolved": "0.8 J/m²"}}, "failed": {"a work of adhesion's change between two substrates": "an error in a change of 0.68 J/m², against a bar of 0.45 and 0.60 for predicting no change"}}, "known_limit": "The work to part is the strained film's, while the metal's surface energy is the unstrained one. The contact angle, the cap on the work of adhesion and any interface energy therefore mix the two, and may be biased where the strain changes the film's area by over 5%, as it does in this cell. The size of that bias wasn't calculated.", "warnings": ["This method makes chromium far too magnetic, with 2.4 to 2.8 μB inside test films and a lattice constant of 2.945 Å in our DFT code, and 2.7 μB and 2.950 Å for the crystal in VASP, against a measured 0.62 μB and 2.884 Å (as quoted by Harris-Lee et al. 2021, arXiv:2103.02532). Held nonmagnetic, in cells of other strains, its surface energy was a quarter higher, and its work to part about 0.1 J/m² higher on three oxides and 1.0 higher on one nitride. So its values needn't be real chromium's.", "The pair was screened for reactions by a potential with no spin, which can miss this metal's."], "work_of_adhesion_J_per_m2": 1.39, "work_to_part_J_per_m2": 1.39, "work_to_part_before_sides_relax_J_per_m2": 2.14, "work_to_part_by_PET_MAD_J_per_m2": 1.47, "given_back_as_sides_relax_J_per_m2": {"film": 0.29, "ceramic": 0.45}, "contact_angle_degrees": 124, "metal_surface_energy_J_per_m2": 3.13, "ceramic_surface_energy_mean_of_both_faces_J_per_m2": 1.51, "first_layer_above_highest_ceramic_atom_angstrom": 1.49, "first_layer_to_nearest_ceramic_atom": {"Cr–O": {"least_angstrom": 2.02, "mean_angstrom": 2.58, "film_atoms": 12, "film_atoms_near_the_least": 8, "near_means_within_angstrom": 0.35}, "Cr–Y": {"least_angstrom": 2.67, "mean_angstrom": 3.06, "film_atoms": 12, "film_atoms_near_the_least": 5, "near_means_within_angstrom": 0.35}}, "in_the_top_angstrom_of_a_cell_of_the_bare_face": "6 O and 4 Y", "area_angstrom2": 79.2, "film_principal_strains": [0.0373, 0.0373], "angle_as_laid_between_film_shortest_in_plane_bond_and_face_shortest_repeat_degrees": 15.8, "k_mesh": [3, 3, 1], "electron_barrier_with_HSE06_edges_eV": 1.46, "ceramic_HSE06_gap_on_its_mesh_eV": 5.69, "barrier_range_over_the_middle_atoms_eV": 0.49, "barrier_definition": "The bulk's HSE06 conduction edge, lined up on the electrostatic potential at the slab's middle atoms, less the slab's r²SCAN+rVV10 Fermi level. The range is the span of those atoms' line-ups. That span is between single sites of a thin, relaxed slab, and isn't the mean's error. In 173 test designs the innermost atoms alone moved the mean by at most about 0.25 eV.", "bulk_HSE06_and_r2SCAN_edges_seconds_on_16_CPUs": 275, "structure_relaxed_by_PET_MAD": {"cell_angstrom": [[-3.055, 8.641, 0.0], [-9.165, 0.0, 0.0], [0.0, 0.0, 32.362]], "elements": ["O", "Y", "O", "O", "Y", "Y", "O", "O", "Y", "O", "Y", "O", "O", "O", "Y", "Y", "O", "O", "O", "Y", "O", "Y", "O", "O", "Y", "Y", "O", "O", "Y", "O", "Y", "O", "O", "O", "Y", "Y", "O", "O", "O", "Y", "O", "Y", "O", "O", "Y", "Y", "O", "O", "Y", "O", "Y", "O", "O", "O", "Y", "Y", "O", "O", "O", "Y", "O", "Y", "O", "O", "Y", "Y", "O", "O", "Y", "O", "Y", "O", "O", "O", "Y", "Y", "O", "O", "O", "Y", "Cr", "Cr", "Cr", "Cr", "Cr", "Cr", "Cr", "Cr", "Cr", "Cr", "Cr", "Cr", "Cr", "Cr", "Cr", "Cr", "Cr", "Cr", "Cr", "Cr", "Cr", "Cr", "Cr", "Cr", "Cr", "Cr", "Cr", "Cr", "Cr", "Cr", "Cr", "Cr", "Cr", "Cr", "Cr", "Cr", "Cr", "Cr", "Cr", "Cr", "Cr", "Cr", "Cr", "Cr", "Cr", "Cr", "Cr", "Cr"], "positions_angstrom": [[-3.92, 4.39, 5.5], [-7.374, 8.434, 5.7], [-6.876, 6.312, 5.565], [-9.703, 2.736, 5.732], [-4.6, 6.423, 5.876], [-7.662, 2.129, 5.909], [-5.504, 1.663, 5.784], [-2.401, 6.682, 6.081], [-1.822, 4.477, 6.059], [-5.33, 8.624, 6.123], [-4.784, 3.307, 7.224], [-8.303, 0.817, 7.447], [-8.297, 7.821, 7.514], [-7.094, 3.423, 7.501], [-7.466, 5.655, 7.609], [-1.335, 1.385, 7.526], [-9.658, 5.267, 7.75], [-5.146, 5.54, 7.792], [-2.595, 3.245, 7.749], [-10.524, 7.386, 7.859], [-2.322, 0.101, 9.156], [-7.428, 2.013, 9.287], [-5.114, 2.201, 9.238], [-2.597, 6.333, 9.424], [-4.58, 0.002, 9.524], [-1.542, 4.313, 9.504], [-9.64, 2.306, 9.548], [-7.107, 6.431, 9.734], [-4.792, 6.62, 9.734], [-9.907, 8.563, 9.817], [-1.72, 1.218, 11.097], [-9.642, 5.394, 11.198], [-7.105, 3.055, 11.22], [-2.582, 3.374, 11.29], [-10.891, 7.281, 11.364], [-4.781, 2.96, 11.364], [-5.115, 5.175, 11.445], [-3.914, 0.801, 11.519], [-3.914, 7.835, 11.528], [-7.44, 5.26, 11.606], [-6.957, 0.008, 12.963], [-10.498, 4.181, 12.98], [-0.708, 1.922, 13.024], [-6.843, 6.793, 13.204], [-7.632, 2.168, 13.245], [-4.581, 6.483, 13.21], [-2.337, 6.151, 13.333], [-5.38, 2.388, 13.491], [-4.77, 0.139, 13.483], [-8.31, 4.314, 13.615], [-10.884, 7.688, 14.846], [-5.255, 5.139, 14.977], [-2.171, 3.518, 14.984], [-4.046, 7.784, 15.049], [-1.336, 1.346, 15.082], [-7.433, 5.679, 15.126], [-3.55, 0.95, 15.267], [-8.161, 1.262, 15.357], [-8.694, 7.56, 15.348], [-4.374, 3.113, 15.306], [-8.337, 4.359, 16.839], [-4.369, 6.326, 16.733], [-11.211, 6.478, 16.698], [-5.691, 2.081, 16.949], [-1.506, 4.286, 17.017], [-7.677, 8.671, 17.042], [-6.539, 6.721, 17.083], [-1.008, 2.072, 17.224], [-7.89, 2.234, 17.308], [-3.729, 4.237, 17.242], [-7.761, 5.66, 18.627], [-3.654, 1.121, 18.831], [-3.939, 7.196, 18.814], [-8.681, 7.693, 18.856], [-4.689, 3.023, 18.716], [-10.858, 7.318, 18.731], [-8.179, 0.908, 19.151], [-10.015, 5.283, 18.975], [-6.656, 3.769, 19.624], [-1.493, 0.726, 18.941], [-6.216, 7.039, 21.227], [-7.129, 9.673, 20.929], [-11.433, 8.86, 21.134], [-8.321, 13.024, 21.119], [-12.45, 11.359, 21.275], [-13.217, 13.675, 20.794], [-4.104, 6.516, 20.72], [-4.769, 9.253, 21.611], [-8.474, 7.909, 20.836], [-5.729, 12.086, 21.166], [-10.128, 10.758, 20.902], [-10.735, 13.328, 21.206], [-4.097, 7.583, 22.914], [-5.36, 10.838, 22.995], [-9.293, 9.228, 22.808], [-6.211, 13.565, 22.826], [-10.3, 12.055, 22.921], [-8.342, 6.348, 22.849], [-8.761, 14.244, 22.928], [-6.801, 8.486, 22.96], [-10.815, 7.04, 22.744], [-7.842, 11.364, 22.846], [-11.811, 9.931, 22.974], [-12.859, 12.806, 22.942], [-6.256, 7.059, 24.779], [-7.274, 9.939, 24.779], [-11.348, 8.499, 24.779], [-8.292, 12.82, 24.779], [-12.366, 11.38, 24.779], [-13.384, 14.26, 24.779], [-3.71, 6.339, 24.779], [-4.728, 9.219, 24.779], [-8.802, 7.779, 24.779], [-5.747, 12.1, 24.779], [-9.82, 10.659, 24.779], [-10.838, 13.54, 24.779], [-4.219, 7.779, 26.862], [-5.237, 10.659, 26.862], [-9.311, 9.219, 26.862], [-6.256, 13.54, 26.862], [-10.329, 12.1, 26.862], [-8.292, 6.339, 26.862], [-8.802, 14.26, 26.862], [-6.765, 8.499, 26.862], [-10.838, 7.059, 26.862], [-7.783, 11.38, 26.862], [-11.857, 9.939, 26.862], [-12.875, 12.82, 26.862]]}, "structure_relaxed_by_DFT": {"cell_angstrom": [[-3.055, 8.641, 0.0], [-9.165, 0.0, 0.0], [0.0, 0.0, 32.362]], "elements": ["O", "Y", "O", "O", "Y", "Y", "O", "O", "Y", "O", "Y", "O", "O", "O", "Y", "Y", "O", "O", "O", "Y", "O", "Y", "O", "O", "Y", "Y", "O", "O", "Y", "O", "Y", "O", "O", "O", "Y", "Y", "O", "O", "O", "Y", "O", "Y", "O", "O", "Y", "Y", "O", "O", "Y", "O", "Y", "O", "O", "O", "Y", "Y", "O", "O", "O", "Y", "O", "Y", "O", "O", "Y", "Y", "O", "O", "Y", "O", "Y", "O", "O", "O", "Y", "Y", "O", "O", "O", "Y", "Cr", "Cr", "Cr", "Cr", "Cr", "Cr", "Cr", "Cr", "Cr", "Cr", "Cr", "Cr", "Cr", "Cr", "Cr", "Cr", "Cr", "Cr", "Cr", "Cr", "Cr", "Cr", "Cr", "Cr", "Cr", "Cr", "Cr", "Cr", "Cr", "Cr", "Cr", "Cr", "Cr", "Cr", "Cr", "Cr", "Cr", "Cr", "Cr", "Cr", "Cr", "Cr", "Cr", "Cr", "Cr", "Cr", "Cr", "Cr"], "positions_angstrom": [[-3.92, 4.39, 5.5], [-7.374, 8.434, 5.7], [-6.876, 6.312, 5.565], [-9.703, 2.736, 5.732], [-4.6, 6.423, 5.876], [-7.662, 2.129, 5.909], [-5.504, 1.663, 5.784], [-2.401, 6.682, 6.081], [-1.822, 4.477, 6.059], [-5.33, 8.624, 6.123], [-4.784, 3.307, 7.224], [-8.303, 0.817, 7.447], [-8.297, 7.821, 7.514], [-7.094, 3.423, 7.501], [-7.466, 5.655, 7.609], [-1.335, 1.385, 7.526], [-9.658, 5.267, 7.75], [-5.146, 5.54, 7.792], [-2.595, 3.245, 7.749], [-10.524, 7.386, 7.859], [-2.322, 0.101, 9.156], [-7.428, 2.013, 9.287], [-5.114, 2.201, 9.238], [-2.597, 6.333, 9.424], [-4.58, 0.002, 9.524], [-1.542, 4.313, 9.504], [-9.64, 2.306, 9.548], [-7.107, 6.431, 9.734], [-4.792, 6.62, 9.734], [-9.907, 8.563, 9.817], [-1.72, 1.218, 11.097], [-9.642, 5.394, 11.198], [-7.105, 3.055, 11.22], [-2.582, 3.374, 11.29], [-10.891, 7.281, 11.364], [-4.781, 2.96, 11.364], [-5.115, 5.175, 11.445], [-3.914, 0.801, 11.519], [-3.914, 7.835, 11.528], [-7.44, 5.26, 11.606], [-6.957, 0.016, 12.92], [-10.492, 4.176, 12.991], [-0.699, 1.919, 12.995], [-6.849, 6.796, 13.174], [-7.626, 2.173, 13.264], [-4.588, 6.483, 13.219], [-2.337, 6.152, 13.295], [-5.374, 2.391, 13.468], [-4.771, 0.141, 13.502], [-8.309, 4.319, 13.593], [-10.886, 7.697, 14.813], [-5.264, 5.127, 14.933], [-2.165, 3.506, 14.953], [-4.045, 7.792, 15.005], [-1.327, 1.354, 15.086], [-7.438, 5.686, 15.134], [-3.537, 0.956, 15.22], [-8.149, 1.263, 15.332], [-8.696, 7.57, 15.304], [-4.363, 3.109, 15.308], [-8.319, 4.357, 16.81], [-4.373, 6.331, 16.706], [-11.211, 6.44, 16.588], [-5.67, 2.103, 16.936], [-1.486, 4.282, 17.039], [-7.653, 8.674, 17.058], [-6.561, 6.686, 17.049], [-0.979, 2.064, 17.198], [-7.868, 2.228, 17.314], [-3.725, 4.248, 17.205], [-7.8, 5.658, 18.628], [-3.61, 1.152, 18.744], [-3.93, 7.223, 18.688], [-8.684, 7.694, 18.761], [-4.65, 3.056, 18.696], [-10.848, 7.312, 18.587], [-8.182, 0.868, 19.082], [-10.016, 5.281, 18.923], [-6.615, 3.79, 19.639], [-1.449, 0.717, 18.915], [-6.273, 7.051, 21.274], [-7.162, 9.843, 20.957], [-11.447, 8.678, 21.125], [-8.298, 12.879, 21.217], [-12.5, 11.338, 21.29], [-13.351, 14.076, 20.917], [-3.802, 6.481, 20.819], [-4.77, 9.219, 21.565], [-8.758, 7.747, 20.91], [-5.808, 12.069, 21.217], [-9.912, 10.729, 20.948], [-10.817, 13.375, 21.294], [-4.198, 7.728, 23.279], [-5.316, 10.68, 23.323], [-9.32, 9.204, 23.137], [-6.27, 13.564, 23.181], [-10.347, 12.07, 23.271], [-8.356, 6.314, 23.204], [-8.804, 14.253, 23.249], [-6.852, 8.472, 23.259], [-10.852, 7.05, 23.12], [-7.84, 11.347, 23.194], [-11.832, 9.943, 23.282], [-12.912, 12.822, 23.244], [-6.283, 7.046, 25.296], [-7.302, 9.926, 25.296], [-11.375, 8.486, 25.296], [-8.32, 12.807, 25.296], [-12.394, 11.367, 25.296], [-13.412, 14.247, 25.296], [-3.737, 6.326, 25.296], [-4.756, 9.206, 25.296], [-8.829, 7.766, 25.296], [-5.774, 12.087, 25.296], [-9.848, 10.646, 25.296], [-10.866, 13.527, 25.296], [-4.247, 7.766, 27.379], [-5.265, 10.646, 27.379], [-9.338, 9.206, 27.379], [-6.283, 13.527, 27.379], [-10.357, 12.087, 27.379], [-8.32, 6.326, 27.379], [-8.829, 14.247, 27.379], [-6.792, 8.486, 27.379], [-10.866, 7.046, 27.379], [-7.811, 11.367, 27.379], [-11.884, 9.926, 27.379], [-12.903, 12.807, 27.379]]}, "notes_on_the_results": {"warnings": ["The ceramic's top, from which the height is taken, is at its highest O, and 0.68 Å above the bare face's. Of the atoms in its outer 1 Å, 3 of 6 O have risen by 0.20 to 0.70 Å, 1 of 4 Y has risen by 0.10 Å and 1 of 4 Y has sunk by 0.12 Å. The rest have kept their heights within 0.1 Å."]}, "run_times": ["search of a film's placings with PET-MAD (128 atoms): 120 s on 16 vCPUs (AMD EPYC).", "r²SCAN+rVV10 relaxation of a slab in our DFT code (128 atoms): 938 s on 60 vCPUs (AMD EPYC).", "r²SCAN+rVV10 relaxation of a slab in our DFT code, 5 runs (48 to 80 atoms): 67 to 441 s each on 16 vCPUs (AMD EPYC).", "r²SCAN+rVV10 levels of a slab in our DFT code (128 atoms): 147 s on 60 vCPUs (AMD EPYC)."]}